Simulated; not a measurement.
{"defect": "a dangling bond on Si, backed by two Si and one Ge", "passivant": "B in place of the Si", "place": "0.8 Å into the Si₀.₅Ge₀.₅ from interface 2, strained Si₀.₅Ge₀.₅(001) under SiO₂", "stack": "SiO₂ on strained Si₀.₅Ge₀.₅(001)", "series": ["one dangling bond's passivants (at H110, a dangling bond on Si, backed by two Si and one Ge) in a stack of SiO₂ on strained Si₀.₅Ge₀.₅(001), by the passivant", "B in place of the Si on the dangling bonds in a stack of SiO₂ on strained Si₀.₅Ge₀.₅(001)", "B in place of the X (X is the site's own atom), at the dangling bond that H110 leaves in a stack of SiO₂ on Si(001) (model 3), and in stacks of the same bonding, by the channel's share of Ge"], "model": "The clean cell has 208 atoms and is 10.9 × 10.9 Å in the plane. It repeats 18 Å of Si₀.₅Ge₀.₅ and 12 Å of amorphous SiO₂, with no vacuum. In the plane the Si₀.₅Ge₀.₅ has r²SCAN's lattice constant of Si (a = 5.444 Å). The alloy is ordered, but its atoms that bond to the film's anions are all Si, and so are those that bear H. Its band edges are those of a 16-atom cell, which in r²SCAN lay within 0.06 eV (about 10% of the gap) of the mean of six random 64-atom ones. The film is one small, fully bonded network of about 2.2 g/cm³, which stands in for the glass. The channel's atoms with one, two and three bonds to O number 2, 5 and 2 at interface 1, and 2, 5 and 0 at interface 2. The cell has the bonds of a model of SiO₂ on Si(001). That is one of 48 networks that were annealed by switching bonds under a model of springs, with six H atoms on chosen sorts of site. The learned potential PET-MAD relaxed the lowest, and r²SCAN chose among eight for a low energy, a clean gap, a small field in the channel and a usual density. The cell was aged until 47 anneals and pushes with PET-MAD proposed nothing that r²SCAN put 0.01 eV lower. r²SCAN then relaxed its atoms and its period. A real interface has many local structures, and this is only one. The disorder of so small a cell leaves a built-in field of about 0.5 V/nm in the film, in HSE06, which shifts its levels with depth.", "method": "Plane-wave PAW DFT in our DFT code, with waves that fade out about a cutoff of 510 eV and end at 561, the one k-point (¼, ¼, ¼) and 0.01 eV of Gaussian smearing. The meta-GGA r²SCAN and the screened hybrid HSE06 each relaxed all the atoms, at a fixed lattice. The learned potential PET-MAD, which knows no charge, relaxed 11 starts of the bare defect and 17 with the passivant, and proposed their forms. Rough neutral single points, and then the relaxed states' orbitals, suggested which charges could be stable with the Fermi level between about -1.6 and 2.5 eV on HSE06's scale below. No charge past ±4 was tried, nor past ±2 in a cell that differs from the clean one only by an O atom or an added H. r²SCAN relaxed the likeliest forms, and any that were built by rule, with the charge +1, 0 or −1 when bare and +2, +1, 0, −1 or −2 with the passivant. HSE06 relaxed the lowest of them, and further starts. Each charge's lowest state was then solved again with a free spin and a search for lower electronic states. A charge counts only if it stays at the defect, and its periodic images are removed by this study's own solution of Komsa and Pasquarello's model for layered dielectrics. The single points are only of the charges that HSE06 holds. So small a cell can't show a shallow level. A layer's band edges are calculated apart, in the same functional on a k-mesh, and lined up by the potential at its inner atoms. They are the bulk material's, and lack a thin layer's confinement, though a monolayer's are those of the lone sheet. A crystal's have r²SCAN's shift from spin–orbit coupling, which nothing else has, and a glass's lie in the tails of its bands. No energy has vibrations or temperature.", "known_errors": "Against 10 measured activation energies of H₂'s reaction with dangling bonds and of the H's loss, with zero-point terms, HSE06 was 0.35 eV off on average (16% of their size). That missed our marks, but beat predicting no change between like cases. The others' mean misses were: HISS 0.36 eV (17%), r²SCAN 0.39 eV (18%). At the Si and Ge of a channel, its barriers counted from H₂ in the gas were on average 0.33 eV too low (21%), and its energies to free an H atom 0.48 eV too high (18%). Some of the measured barriers count from H₂ dissolved in the oxide, which could move that first error by 0.1 eV (6%) either way. Those are all in Si, SiGe, SiC or SiO₂, and no other material's, passivant's or step's energy was checked. r²SCAN's anharmonic X–H stretches were on average 2.6% from 12 measured ones, some of them on free surfaces. That failed our check, as it did no better between like cases than predicting no change. Against 10 measured levels of dangling bonds at Si and SiC under SiO₂, HSE06 was 0.58 eV off on average (28% of the gap). That failed our check, as it did no better between like cases than predicting no change. On Si its +1/0 levels were on average 0.31 eV too low (28%), and its 0/−1 levels 0.13 eV too high (12%). On SiC those of a C adatom over a second-layer C, which may not be the measured centre, were 2.01 eV too high (62%). Against 46 measured levels of main-group defects in bulk crystals, placed in the middle of such stacks' channels, HSE06 gave a value for 43, and was 0.13 eV off on average (7% of the gap). That missed our marks, but beat predicting no change between like cases. Against 24 measured levels of transition metals placed likewise, HSE06 was 0.18 eV off on average (13% of the gap). That passed our check. Against 9 measured levels in insulators, which are less surely assigned, HSE06 gave a value for 7, and was 0.54 eV off on average (8% of the insulator's calculated gap), mostly too low. That missed our marks, but beat predicting no change between like cases. Against 36 measured valence offsets at insulators, HSE06 was 0.73 eV off on average (36% of their size), mostly too low. That missed our marks, but beat predicting no change between like cases. HSE06's isotropic hyperfine couplings were a median of 22% from 9 measured ones. That missed our marks, but beat predicting no change between like cases. This stack's HSE06 barrier for electrons from Si₀.₅Ge₀.₅ into amorphous SiO₂, as a mean over its interfaces, is 0.70 eV (23%) under one laboratory's measurement. A 4×4 k-mesh moved r²SCAN's formation energies of seven defects by up to 0.03 eV (about 1%) in a stack on Si that is 12 Å wide, and a Si vacancy's by 0.18 eV (about 5%) in one of 11 Å. The search for forms had one round unless the method says two, and it can miss a lower one, above all in a glass. After one round, a harder search put some charge over 0.1 eV lower in r²SCAN in 18 of 70 random defects, by 0.55 eV on average (19% of those formation energies) and up to 1.3. After two, a third round did so in 8 of 50 others, by 0.47 eV on average (23% of those formation energies) and up to 1.0. A state with fewer than two unpaired electrons had our DFT code's light search for lower electronic states, and its standard one lowered none of 180 such states. In 139 defects, VASP's r²SCAN levels on the same structures differed by 0.02 eV on average (0.8% of the first layer's HSE06 gap). In 73 cases drawn at random, a wider search from another seed found a passivated form over 0.1 eV lower in r²SCAN for 21, by up to 3.44 eV (74% of its binding energy). In 69 cases, VASP's r²SCAN binding energy on the same structures differed by 0.03 eV on average (0.5%).", "notes": ["Bare: At a level outside the gap of Si₀.₅Ge₀.₅, one of the two charges would in time give its carrier to those bands. It stays at the defect here, since this thin cell's gap is wider or its own atoms hold it."], "conventions": "Edges, levels and orbitals count from each functional's own valence edge of Si₀.₅Ge₀.₅, where that layer comes nearest to the bare defect. A built-in field makes that edge vary with depth, which moves any energy that changes the charge. A binding energy is what it takes to remove the passivant, and a reaction energy is negative where passivation gives energy off. A solid element has its r²SCAN structure, a dense k-mesh, and no spin unless it's Cr, Mn, Fe, Co or Ni. An energy at an edge or at mid-gap has the Fermi level there in Si₀.₅Ge₀.₅, and each defect in its lowest held charge. Atoms keep their numbers in the clean stack, added ones follow those, and z runs across the layers. Each near atom is at its periodic image nearest the defect, so a bond may cross the cell's edge. An IAO charge is an atom's charge in our DFT code's intrinsic atomic orbitals.", "band_edges_eV": {"HSE06": {"Si₀.₅Ge₀.₅": {"valence": 0.0, "conduction": 0.74}, "amorphous SiO₂": {"valence": -4.68, "conduction": 2.8}}, "HISS": {"Si₀.₅Ge₀.₅": {"valence": 0.0, "conduction": 0.98}, "amorphous SiO₂": {"valence": -5.21, "conduction": 3.33}}, "TASK": {"Si₀.₅Ge₀.₅": {"valence": 0.0, "conduction": 0.72}, "amorphous SiO₂": {"valence": -4.43, "conduction": 4.07}}, "r²SCAN": {"Si₀.₅Ge₀.₅": {"valence": 0.0, "conduction": 0.42}, "amorphous SiO₂": {"valence": -4.05, "conduction": 2.32}}, "G₀W₀ from HSE06, in the bulk crystal, on HSE06's scale, with no like correction to the defect's levels": {"known_error": "G₀W₀'s edges aren't shown to be better than the hybrids'. It has no vertex terms or vibrations, its gap of Si is 1.41 eV, or 26% over the 1.12 measured at room temperature, and a start from r²SCAN made seven crystals' gaps 6 to 15% narrower.", "Si₀.₅Ge₀.₅": {"valence": -0.55, "conduction": 0.43}}}, "reaction_energy_at_mid-gap_eV": {"exchanging atoms with α-rhombohedral B and Si": {"HSE06": 0.74, "HISS": 0.86, "r²SCAN": 0.66}}, "effect on the gap of Si₀.₅Ge₀.₅": {"bare, it has a deep level in the gap; with the passivant, it has a deep level in the gap": ["HSE06", "HISS", "TASK", "r²SCAN"]}, "lowest_held_charges_as_the_Fermi_level_rises_through_that_gap": {"bare": {"HSE06": ["0", "−1"], "HISS": ["0", "−1"], "TASK": ["0", "−1"], "r²SCAN": ["0", "−1"]}, "passivated": {"HSE06": ["0", "−1"], "HISS": ["0", "−1"], "TASK": ["0", "−1"], "r²SCAN": ["0", "−1"]}}, "charge_transition_levels_eV": {"bare": {"+1/0": {"HSE06": -0.44, "HISS": -0.41, "TASK": -0.66}, "0/−1": {"HSE06": 0.41, "HISS": 0.72, "TASK": 0.32, "r²SCAN": 0.2}}, "passivated": {"0/−1": {"HSE06": 0.42, "HISS": 0.65, "TASK": 0.29, "r²SCAN": 0.14}}}, "agreement_of_the_functionals": {"all_give_the_reaction_with_the_elements_one_sign": true}, "bare_at_mid-gap_in_HSE06": [{"charge": "0", "net_spin_moment_mu_B": 1, "atoms": [{"atom": "Si7", "bonds_angstrom": {"Si16": 2.35, "Ge15": 2.381, "Si8": 2.4}, "bond_angles_degrees": [106.2, 108.3, 111.8], "iao_charge": 0.01, "iao_charge_in_the_clean_stack": 0.12}], "largest_move_of_a_host_atom_angstrom": {"within 5 Å": 0.1, "beyond": 0.06}, "hirshfeld_spins": {"Si7": 0.57}, "hyperfine_couplings_MHz": [{"atom": "Si7", "isotope": "Si-29", "isotropic": -310.5, "principal_values": [-448.6, -242.9, -239.9]}, {"atom": "Si23", "isotope": "Si-29", "isotropic": -38.9, "principal_values": [-44.3, -36.7, -35.7]}, {"atom": "Si8", "isotope": "Si-29", "isotropic": -22.0, "principal_values": [-33.9, -17.1, -15.1]}, {"atom": "Ge24", "isotope": "Ge-73", "isotropic": -19.0, "principal_values": [-21.0, -18.4, -17.7]}], "localised_orbitals": [{"eV": 0.74, "spin": "down", "filling": 0.0, "share_on_the_near_atoms": 0.71, "largest_shares": {"Si7": 0.38, "Si8": 0.07}}], "included_correction_for_periodic_images_eV": 0.0}], "passivated_in_HSE06": [{"charge": "0", "net_spin_moment_mu_B": 0, "atoms": [{"atom": "B209", "bonds_angstrom": {"Si16": 2.04, "Ge15": 2.093, "Si8": 2.136}, "bond_angles_degrees": [113.3, 117.3, 121.6], "iao_charge": -0.38}], "new_bonds_angstrom": {"Si8–B209": 2.14, "Ge15–B209": 2.09, "Si16–B209": 2.04}, "largest_move_of_a_host_atom_angstrom": {"within 5 Å": 0.2, "beyond": 0.23}, "localised_orbitals": [{"eV": 0.58, "spin": "both", "filling": 0.0, "share_on_the_near_atoms": 0.7, "largest_shares": {"B209": 0.37, "Si8": 0.06}}], "included_correction_for_periodic_images_eV": 0.0, "near_atoms_angstrom": {"B209": [0.0, 0.0, 0.0], "Si16": [0.61, -1.81, 0.72], "Ge15": [-1.86, 0.72, 0.65], "Si8": [1.4, 1.55, -0.44], "Ge24": [2.05, -0.59, 2.2], "Si23": [-0.75, 2.14, 2.26], "O185": [1.61, 2.06, -2.02], "Si14": [0.64, 3.38, 0.88], "Ge11": [3.39, 0.81, 0.72], "O175": [-2.42, -2.16, -1.51], "Si32": [0.67, 0.8, 3.59], "Si21": [-0.62, -3.22, 2.21], "O186": [-0.53, -2.12, -3.32], "Ge20": [-3.38, -0.63, 2.06], "Si6": [1.79, -3.58, -0.38], "Si4": [-3.62, 1.86, -0.59], "Si128": [-2.12, -2.09, -3.11]}}, {"charge": "−1", "net_spin_moment_mu_B": 1, "atoms": [{"atom": "B209", "bonds_angstrom": {"Si16": 2.024, "Si8": 2.04, "Ge15": 2.076}, "bond_angles_degrees": [113.1, 116.4, 120.8], "iao_charge": -0.67}], "new_bonds_angstrom": {"Si8–B209": 2.04, "Ge15–B209": 2.08, "Si16–B209": 2.02}, "largest_move_of_a_host_atom_angstrom": {"within 5 Å": 0.25, "beyond": 0.18}, "hirshfeld_spins": {"B209": 0.43, "Si8": 0.1}, "hyperfine_couplings_MHz": [{"atom": "B209", "isotope": "B-11", "isotropic": 57.8, "principal_values": [29.2, 29.3, 114.8]}, {"atom": "Si23", "isotope": "Si-29", "isotropic": -64.6, "principal_values": [-68.0, -64.4, -61.4]}, {"atom": "Si8", "isotope": "Si-29", "isotropic": 41.5, "principal_values": [30.7, 45.0, 48.7]}, {"atom": "Si16", "isotope": "Si-29", "isotropic": 38.9, "principal_values": [36.7, 38.3, 41.6]}], "localised_orbitals": [{"eV": 0.32, "spin": "up", "filling": 1.0, "share_on_the_near_atoms": 0.74, "largest_shares": {"B209": 0.41, "Si8": 0.06}}], "included_correction_for_periodic_images_eV": 0.03}], "charges_tried_and_not_held_with_the_passivant": {"HSE06": {"−2": "an electron lay in the stack's own empty states, wholly or in part"}, "r²SCAN": {"+2": "a hole lay in the stack's own filled states, wholly or in part", "+1": "a hole lay in the stack's own filled states, wholly or in part", "−2": "an electron lay in the stack's own empty states, wholly or in part"}}, "run_times": ["r²SCAN relaxation in our DFT code, 9 runs (207 to 208 atoms): 57 to 221 s each on 16 vCPUs (AMD EPYC).", "search of the defect's forms with the learned potential PET-MAD, 2 runs (207 atoms): 177 to 279 s each on 16 vCPUs (AMD EPYC).", "r²SCAN single point with a search for lower states in our DFT code, 6 runs (207 to 208 atoms): 113 to 323 s each on 16 vCPUs (AMD EPYC).", "r²SCAN rough single points on the proposed forms in our DFT code, 3 runs (207 atoms): 33 to 110 s each on 16 vCPUs (AMD EPYC, Intel Xeon 6975P-C).", "HSE06 relaxation in our DFT code (208 atoms): 292 s on 16 vCPUs (AMD EPYC).", "HSE06 single point with a search for lower states in our DFT code, 3 runs (207 to 208 atoms): 31 to 39 s each on one H200.", "HSE06 relaxation in our DFT code (207 atoms): 25 s on one H200.", "HSE06 relaxation in our DFT code, 5 runs (207 atoms): 15 to 23 s each on one H100.", "HSE06 single point with a search for lower states in our DFT code, 4 runs (207 atoms): 34 to 51 s each on one H100.", "HISS single point with a search for lower states in our DFT code, 5 runs (207 to 208 atoms): 53 to 74 s each on one H100.", "HISS single point with a search for lower states in our DFT code (207 atoms): 49 s on one H200.", "TASK single point with a search for lower states in our DFT code, 4 runs (207 to 208 atoms): 99 to 520 s each on 16 vCPUs (AMD EPYC).", "r²SCAN relaxation in our DFT code, 11 runs (207 atoms): 13 to 25 s each on one H100.", "r²SCAN single point with a search for lower states in our DFT code, 4 runs (207 atoms): 18 to 22 s each on one H100.", "TASK single point with a search for lower states in our DFT code, 2 runs (207 atoms): 12 to 14 s each on one H100."]}